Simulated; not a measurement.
{"formula": "Cr4InGaN2", "space_group": "P-6m2", "property": "Bader charges", "method": {"name": "r²SCAN, with Bader's analysis of the density", "program": "our DFT code", "known_error": "In our tests on over 100 crystals, our DFT code's and VASP's mean charges of an element differed by 0.01 e in the median, and by about 0.3 e at most, in perchlorates, where our DFT code's match a calculation with all the electrons."}, "notes": ["Sites are numbered by element in the order of the structure's list, and are given only where an element's atoms differ by 0.05 e or more.", "A Bader charge is not an oxidation state: in a salt it's usually smaller, and in an alloy it also counts how the atoms share the space.", "Our own script averages the atoms' charges, and gives any maximum of the density on a bond between two like atoms of a non-metal or metalloid to those atoms.", "Electrons between the atoms, as in an electride, count as an atom's unless the density has a maximum there.", "The remaining notes are on the crystal's structure and ground state.", "r²SCAN can give a metal moments that are too large, or that the real one lacks, and can choose the wrong order.", "r²SCAN's large moments on Cr made several metals' volumes over 5% too large in our tests."], "caution": "The crystal's structure or ground state is in some doubt; see the notes after the results.", "structure": {"cell": {"a": 2.942, "c": 13.347}, "sites": [["Cr", "2g", 0, 0, 0.3453], ["Cr", "2h", "1/3", "2/3", 0.1736], ["In", "1a", 0, 0, 0], ["Ga", "1d", "1/3", "2/3", 0.5], ["N", "2i", "2/3", "1/3", 0.2629]], "relaxed_in": "r²SCAN", "starting_structure": "a calculated one from the Open Quantum Materials Database"}, "values": {"mean_charges_e": {"Cr": 1.04, "In": -0.39, "Ga": -0.54, "N": -1.61}, "charges_of_unlike_sites_e": {"Cr1": 1.1, "Cr2": 0.98}, "mean_basin_volumes_Å3": {"Cr": 10.4, "In": 20.3, "Ga": 17.7, "N": 10.2}}, "ground_state": {"method": "r²SCAN", "program": "our DFT code", "energy_above_hull_meV_per_atom": 84, "magnetic_order": "antiferromagnetic"}, "notes_on_the_results": {"notes": ["The remaining notes are on the crystal's structure and ground state.", "In its magnetic order, a distortion strains the crystal by up to 2.4% and shifts atoms by up to 0.08 Å, which is averaged out in the structure that is given."]}, "run_times": {"this_property": ["Our DFT code, r²SCAN single point with Bader charges (16 atoms, 432 k-points, spin-polarised): 62 s on 16 vCPUs (Intel Xeon)."]}}